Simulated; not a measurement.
{"fragment": "CH3C(CH3)CHC(CH3)CH3", "formula": "C7H13", "face": "Ru(10-11)", "about": "Part of a network of reactions for the thermal atomic layer deposition of Ru on itself. The slab was cut from the crystal at rev-vdW-DF2's lattice (a = 2.711, c = 4.276 Å), and is 6.5 Å thick, with its lowest 50% of atoms held. In rev-vdW-DF2 its surface energy is 10% above that of the lowest face that was tried, (0001). In rev-vdW-DF2's tests of this slab with Cl, CO and an adatom, a finer k-mesh than the energies' moved an energy of adsorption by up to 0.02 eV (1.0%), a wider cell (where the site was the same) by 0.008 eV (0.4%), and more held layers by 0.09 eV (4.8%), where the percentages are of those energies' mean size.", "method": "Plane-wave PAW DFT. rev-vdW-DF2 made the structures and vibrations, from starts that learned potentials proposed, and r²SCAN+rVV10, optB88-vdW and RPBE are single points on those structures. optB88-vdW is close kin to rev-vdW-DF2, so their agreement shows little, and RPBE has no dispersion, so it binds large fragments too weakly. A star marks what is adsorbed. Each fragment is alone in its cell on a clean face, where a film that grows is crowded and rough. Energies are electronic, with no zero-point energy unless they say so. The slab is Ru56, with its lowest 28 atoms held, in a cell of 0.93 nm² by 22.5 Å, with a dipole correction. Its k-mesh is 2×2 shifted for structures and 3×3 for energies, which are extrapolated from a Gaussian smearing of 0.2 eV. Each energy had a search for lower electronic states. rev-vdW-DF2's also tested for a magnet, and the other methods have spin only where it found one. Free molecules and solids were relaxed in rev-vdW-DF2 too, in cells and meshes of their own, and each method has one cutoff for them and the slab. Atoms count as bonded within 1.22 times the sum of their covalent radii plus 0.1 Å, and hollows of different stacking aren't told apart. Wavenumbers are with the slab held still, so by the reduced mass the stretch of a bond to one of its atoms is too low, by up to about half where that atom is much the lighter.", "search": "The learned potential PET-MAD relaxed 112 starts, which were made by docking it at random sites. It then tried 96 changes to the lowest. Another learned potential relaxed 144 more starts. DFT relaxed 5 of the proposed structures.", "known_errors": ["Against 9 binding energies of H, O and small molecules on Ru, Rh and Ir, derived from measurements, the mean absolute error was 0.33 eV (29% of the mean size) in rev-vdW-DF2, 0.49 (43%) in r²SCAN+rVV10, 0.33 (29%) in optB88-vdW and 0.29 (25%) in RPBE. In rev-vdW-DF2, all of them were too strong. RPBE's error is mostly that of NH₃ and two alkanes, which it binds too weakly or not at all. In rev-vdW-DF2, 7 differences between them of over 0.2 eV (0.61 on average) were 25% off, and 100% had the right sign. So rev-vdW-DF2 missed our pass mark (0.2 eV and 25%, with differences under 50% off and 85% right in sign). Trends between faces are barely tested. No measured case had a halogen, a precursor or a large ligand, or was on Mo or a compound.", "A random 75 early fragments were searched again, about three times as hard and from another seed. In rev-vdW-DF2 that found a state over 0.1 eV lower (3% of a mean formation energy) in 6 of them, by at most 0.8 eV. The larger ones among them had had about 50 to 65 starts on PET-MAD, where later ones have 112."], "first_starts_that_became_something_else_on_PET-MAD": {"cyclo[C(CH3)2C(CH3)2CH]*": 3, "CH3C(CH3)CC(CH3)CH3* + H*": 1}, "formation_energy_eV": {"reaction": "7 CH4(g) → CH3C(CH3)CHC(CH3)CH3* + 7.5 H2(g)", "rev-vdW-DF2": 3.72, "r²SCAN+rVV10": 3.99, "optB88-vdW": 3.82, "RPBE": 6.83, "range": "3.11 eV, 68% of their mean size (0.27 eV without RPBE)", "signs": "agree"}, "in_rev-vdW-DF2": {"bonded": "C to 1 Ru (×2); C to 3 Ru; H to 1 Ru", "bonds_to_the_slab_Å": {"C5–Ru(s)": [2.16], "C10–Ru(s)": [2.37, 2.44, 2.45], "H11–Ru(s)": [1.96], "C12–Ru(s)": [2.16]}, "own_bonds_Å": {"C1–C5": 1.52, "C5–C6": 1.52, "C5–C10": 1.47, "C10–H11": 1.15, "C10–C12": 1.47, "C12–C13": 1.52, "C12–C17": 1.52}, "bader_charge_e": -0.38, "bader_charges_e": {"C1": -0.0, "C5": -0.08, "C6": 0.02, "C10": -0.2, "C12": -0.08, "C13": -0.0, "C17": 0.02}, "work_function_eV": {"clean": 5.2, "with_it": 3.92}, "d_band_centre_of_the_bonded_atoms_when_clean_eV": -1.38, "largest_move_of_a_slab_atom_Å": 0.1, "wavenumbers_cm-1": "71 81 98 179 192 209 217 230 263 283 310 337 342 366 398 422 447 506 582 718 807 896 898 904 958 966 991 1022 1038 1063 1103 1167 1205 1233 1296 1319 1323 1343 1345 1372 1376 1388 1408 1413 1438 1451 1456 2373 2644 2652 2790 2808 2869 2871 2883 2893 2991 2992 2998 3000", "poses_and_their_eV_above_it_on_the_structures_mesh": [["C to 1 Ru (×2); C to 3 Ru; H to 1 Ru", 0.0], ["C to 1 Ru (×2); C to 3 Ru", 0.01], ["C to 1 Ru (×2); C to 2 Ru", 0.03], ["C to 1 Ru (×3)", 0.08], ["C to 1 Ru (×2); C to 2 Ru", 0.1]], "structure_Å": "C1 0.00 0.00 2.57; H2 -0.35 1.04 2.55; H3 1.01 -0.06 2.07; H4 0.22 -0.28 3.62; C5 -1.03 -0.95 1.96; C6 -2.37 -0.74 2.65; H7 -2.35 -1.09 3.70; H8 -2.62 0.33 2.65; H9 -3.22 -1.28 2.17; C10 -0.50 -2.30 1.70; H11 0.64 -2.30 1.89; C12 -1.03 -3.65 1.96; C13 0.01 -4.59 2.56; H14 -0.34 -5.64 2.56; H15 1.02 -4.53 2.06; H16 0.23 -4.31 3.61; C17 -2.37 -3.86 2.64; H18 -3.21 -3.32 2.16; H19 -2.34 -3.51 3.69; H20 -2.61 -4.93 2.64; Ru(s) -1.15 -0.91 -0.20; Ru(s) -1.15 -3.70 -0.20; Ru(s) 1.14 -2.30 0.00"}, "run_times": ["a search for a fragment's poses with the learned potential PET-MAD (76 atoms): 458 s on 16 vCPUs (AMD EPYC).", "relaxations with a learned potential, and not DFT (76 atoms): 29 s on one shared H100.", "rev-vdW-DF2 relaxation of a slab, 6 runs (56 to 76 atoms): 27 to 293 s each on 16 vCPUs (AMD EPYC, Intel Xeon).", "rev-vdW-DF2 single point on a slab, with a search for lower electronic states, 3 runs (56 to 76 atoms): 19 to 218 s each on 16 vCPUs (AMD EPYC).", "r²SCAN+rVV10 single point on a slab, with a search for lower electronic states, 2 runs (56 to 76 atoms): 113 to 134 s each on 16 vCPUs (AMD EPYC).", "optB88-vdW single point on a slab, with a search for lower electronic states, 2 runs (56 to 76 atoms): 45 s each on 16 vCPUs (AMD EPYC).", "RPBE single point on a slab, with a search for lower electronic states, 2 runs (56 to 76 atoms): 53 to 65 s each on 16 vCPUs (Intel Xeon).", "rev-vdW-DF2 force constants of an adsorbate by finite differences in the DFT code, 4 runs (76 atoms): 344 to 1,298 s each on 16 vCPUs (AMD EPYC, Intel Xeon)."]}